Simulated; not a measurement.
{"formula": "CuTeSe", "space_group": "Pnma", "property": "band gap", "method": {"name": "HSE06, without phonons or spin–orbit coupling, but for the values that name the coupling", "program": "dft", "known_error": "In our tests HSE06 closed several narrow gaps, of up to 0.3 eV, and an optical one of 0.75 eV. A zero can also be false where the real crystal has a lower symmetry."}, "notes": ["The calculation keeps the crystal's symmetry, so it could miss a gap that needs orbitals or charges to order, or atoms to pair."], "values": {"band_gap_eV": 0.0, "band_gap_with_spin_orbit_eV": 0.0}, "measured": ["Measured on CuSeTe (phase not stated): band gap 0 eV (a metal, no gap)."], "structure": {"cell": {"a": 13.919, "b": 3.769, "c": 5.034}, "sites": [["Cu", "4c", 0.1513, 0.25, 0.0141], ["Te", "4c", 0.4321, 0.25, 0.2274], ["Se", "4c", 0.3158, 0.25, 0.8221]], "relaxed_in": "r²SCAN+rVV10", "starting_structure": "a calculated one from the Alexandria database"}, "ground_state": {"method": "r²SCAN+rVV10", "program": "dft", "energy_above_hull_meV_per_atom": 34, "band_gap_eV": 0.0, "band_gap_with_spin_orbit_eV": 0.0, "magnetic_order": "none"}, "notes_on_the_results": {"notes": ["When HSE06 is made self-consistent with spin–orbit coupling, there is still no gap."]}, "run_times": {"this_property": ["HSE06 single point with band energies (12 atoms, 72 k-points, bands at 8 k-points): 38 s on 16 vCPUs (AMD EPYC).", "HSE06 single point (12 atoms, 72 k-points): 27 s on 16 vCPUs (AMD EPYC).", "r²SCAN+SOC single point with band energies (12 atoms, 112 k-points, with a search for the band edges over many further k-points): 86 s on 16 vCPUs (Intel Xeon).", "HSE06+SOC single point with band energies (12 atoms, 72 k-points, bands at 4 k-points): 18 min on 16 vCPUs (Intel Xeon).", "r²SCAN single point, 2 runs (12 atoms): 12 s (40 k-points) and 44 s (330 k-points) on 4 vCPUs (Intel Xeon).", "r²SCAN single point with band energies (12 atoms, 168 k-points, bands at 174 k-points): 28 s on 16 vCPUs (Intel Xeon).", "Together these used 5.8 vCPU-hours."]}}